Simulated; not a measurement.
{"formula": "Ni5RuAl6", "space_group": "Cmmm", "property": "Mössbauer parameters", "of": {"nucleus": "99Ru"}, "method": {"name": "r²SCAN", "program": "dft", "known_error": "In our tests its isomer shifts missed 11 measured ones by 0.06 mm/s on average, of a range of 1.9."}, "notes": ["The parameters are for atoms at rest. Velocities are for the γ ray of 89.4 keV. The coupling is eQVzz, for the excited level's tabulated quadrupole moment Q of +231 mb (Stone, IAEA, INDC(NDS)-0833, 2021).", "The isomer shift is against Ru metal, from the density at the nucleus by a straight line that is fitted to the measured shifts of 11 sites. Four of those are complex ions, which we calculated in salts of our own choice. We haven't compared this nucleus's calculated couplings with measured ones."], "caution": "Some of these results are doubtful; see the notes after them.", "structure": {"cell": {"a": 4.093, "b": 12.3, "c": 5.73}, "sites": [["Ni", "2a", 0, 0, 0], ["Ni", "4i", 0, 0.3314, 0], ["Ni", "4j", 0, 0.3332, 0.5], ["Ru", "2d", 0, 0, 0.5], ["Al", "4l", 0, 0.5, 0.2438], ["Al", "8n", 0, 0.1683, 0.2472]], "relaxed_in": "r²SCAN", "starting_structure": "a calculated one from the Alexandria database"}, "values": {"sites": {"Ru": {"isomer_shift_mm_per_s": -0.3, "quadrupole_coupling_mm_per_s": -0.12, "Vzz_1e21_V_per_m2": -1.52, "asymmetry": 0.42, "Vzz_axis": "along b"}}}, "ground_state": {"method": "r²SCAN", "program": "dft", "energy_above_hull_meV_per_atom": 25, "magnetic_order": "none"}, "notes_on_the_results": {"notes": ["At Ru, a coarser mesh of k-points changes the quadrupole coupling by 0.01 mm/s.", "By Löwdin's projections, Ru's d orbitals hold 7.75 electrons, and dxy + dx²−y² − (dxz + dyz)/2 − dz² is −0.05, with z along the axis of Vzz. These counts move charge from anions to cations, so they compare only between sites with like neighbours, and to about 0.03 electron. A positive imbalance makes Vzz more positive, but uneven p orbitals, which aren't counted, often outweigh it."]}, "run_times": {"this_property": ["r²SCAN single point with electric field gradients (12 atoms, 1,344 k-points): 21 s on 16 vCPUs (AMD EPYC).", "r²SCAN single point with electric field gradients (12 atoms, 576 k-points): 45 s on 4 vCPUs (AMD EPYC).", "r²SCAN single point (12 atoms, 576 k-points): 45 s on 4 vCPUs (AMD EPYC).", "Together these used 12 vCPU-minutes."]}}